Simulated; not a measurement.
{"formula": "HfNb3O6", "space_group": "R-3", "property": "point defect", "of": {"defect": "O vacancy", "site": ["O", "18f", 0.0222, 0.204, 0.6726]}, "method": {"name": "DD-RSH-CAM supercell at one k-point, with the atoms held where r²SCAN left them after a search in PBEsol, and corrected for its size", "program": "VASP 6.6.1, with our DFT code for the band gap and the permittivities, and pydefect 0.10.1 for the correction", "known_error": "Seven anion vacancies' levels were 0.2 eV from measured ones on average."}, "notes": ["The remaining notes are on the crystal's structure and ground state.", "The gap in r²SCAN is typically 20 to 30% too narrow, by our tests."], "caution": "Some of these results are doubtful; see the notes after them.", "structure": {"cell": {"a": 8.152, "c": 14.552}, "sites": [["Hf", "6c", 0, 0, 0.2246], ["Nb", "18f", 0.0212, 0.21, 0.4226], ["O", "18f", 0.0222, 0.204, 0.6726], ["O", "18f", 0.0818, 0.5044, 0.8305]], "relaxed_in": "r²SCAN", "starting_structure": "a guess, made by putting other elements into another crystal's structure, and relaxing or resizing it with learned potentials"}, "values": {"host_band_gap_eV": 2.4, "stable_charges": [1, 0, -1, -2], "transition_levels": [{"charges": "+1/0", "above_valence_band_eV": 0.72, "below_conduction_band_eV": 1.68}, {"charges": "0/-1", "above_valence_band_eV": 1.88, "below_conduction_band_eV": 0.53}, {"charges": "-1/-2", "above_valence_band_eV": 2.25, "below_conduction_band_eV": 0.16}]}, "ground_state": {"method": "r²SCAN", "program": "our DFT code", "energy_above_hull_meV_per_atom": 0, "magnetic_order": "none"}, "notes_on_the_results": {"notes": ["Charges from +2 to −2 were calculated, in a supercell of 80 atoms whose images lie 10.6 Å apart. There, at one k-point, VASP relaxed eleven defect structures with PBEsol, and then, with r²SCAN, the best at each charge that the defect held. A relaxation stops, often at its first step in the second functional, once it is predicted to gain under 4 meV more in the first or 8 meV in the second, and that gain is counted. One that runs out of steps may have up to 50 meV left. The size correction (after Kumagai and Oba) uses a static permittivity of 12.9 to 13.1 by axis. Of two sites it is on the one that is lowest at a charge of 0, by 0.52 eV in PBEsol. Its other charges were started only there, and on another site its levels may differ.", "VASP then ran DD-RSH-CAM on five of the defect's structures and on the perfect cell, with the atoms held. Those are the states that were stable in r²SCAN or might become so, and the hybrid hasn't tested any other charge. The valence-band top is the perfect cell's highest level, moved by r²SCAN's step from its k-point to the true top, and the gap of 2.4 eV is DD-RSH-CAM's by our DFT code. These values leave out spin–orbit coupling, which hardly changes the ground state's gap. DD-RSH-CAM's share of exact exchange falls from 100% at short range to 16% at long range, which is the inverse of the crystal's electronic permittivity, and is half way between at 0.3 Å. Where a band edge is made of d levels whose shell isn't full, DD-RSH-CAM's gap can be far too wide: by 1 to 3 eV in the monoxides from MnO to NiO (Liu et al., 2020, J. Phys.: Condens. Matter 32, 015502). In our tests it is 0.7 eV too wide in TiO₂, whose shell is empty, and in LiCoO₂, whose cobalt has no moment, it is 6.5 eV where HSE06 gives 4.2.", "As the Fermi level rises through the gap, the defect's charge goes from +1 to 0, then −1, then −2. (+1/0) lies 0.72 eV above the valence-band top and 1.68 eV below the conduction-band bottom. (0/−1) lies 1.88 eV above the valence-band top and 0.53 eV below the conduction-band bottom. (−1/−2) lies 2.25 eV above the valence-band top and 0.16 eV below the conduction-band bottom.", "Counting from the valence-band top, the study from r²SCAN's energies, in HSE06's gap of 2.0 eV, has (0/−1) at 1.46 eV; (−1/−2) at 1.79 eV. That puts (0/−1) 0.54 eV and (−1/−2) 0.22 eV below HSE06's conduction-band bottom.", "At a charge of 0, its 3 nearest Nb (at first 2.11 to 2.30 Å away) move about 0.05 Å inwards, and its nearest Hf (at first 2.18 Å away) moves by under 0.05 Å on average. At a charge of −1, with one unpaired electron and 67% of the atoms' spin on two Nb, its 3 nearest Nb (at first 2.11 to 2.30 Å away) move about 0.05 Å inwards, and its nearest Hf (at first 2.18 Å away) moves by under 0.05 Å on average. At a charge of +1, with one unpaired electron and 67% of the atoms' spin on four Nb and one Hf, its 3 nearest Nb (at first 2.11 to 2.30 Å away) move by under 0.05 Å on average, and its nearest Hf (at first 2.18 Å away) moves about 0.1 Å outwards. At a charge of −2, its 3 nearest Nb (at first 2.11 to 2.30 Å away) move about 0.1 Å inwards, and its nearest Hf (at first 2.18 Å away) moves by under 0.05 Å on average.", "At a charge of +2, DD-RSH-CAM leaves a force of 0.8 eV/Å, net of any in the perfect cell, on an atom of a localised state that misses being stable by 0.07 eV, so that state might gain up to some tenths of an eV by relaxing.", "So near the conduction-band bottom, and at so high a charge, (−1/−2) may not lie in the gap at all, given the error of the correction for the cell's size.", "In the study in r²SCAN, the last electron at a charge of −2 is bound hardly more deeply, if at all, than one that traps itself in the perfect crystal, which gains perhaps 0.27 eV with its self-interaction avoided. So it may belong or pass to the host, and that charge may not be stable."]}, "run_times": {"this_property": ["Our DFT code, r²SCAN DFPT permittivity and Born charges with their ground state (20 atoms, 80 k-points, 6×6×6 k-mesh for the field's response in a reduced basis): 9.3 min on 16 vCPUs (Intel Xeon).", "Our DFT code, RPA@r²SCAN dielectric matrix at one q-point with its ground state (20 atoms, 4 k-points, 1,165 empty bands, 150 eV screening cutoff): 28 s on 16 vCPUs (Intel Xeon).", "Our DFT code, DD-RSH-CAM single point (20 atoms, 4×4×4 k-mesh): 1.7 min on 16 vCPUs (Intel Xeon).", "Our DFT code, DD-RSH-CAM's screened stand-in single point with band energies (20 atoms, 4×4×4 k-mesh, bands at 1 k-point): 86 s on 16 vCPUs (AMD EPYC).", "Our DFT code, r²SCAN single point (20 atoms, 50 k-points): 10 s on 4 vCPUs (Intel Xeon).", "Our DFT code, HSE06 single point with band energies (20 atoms, 4×4×4 k-mesh, bands at 1 k-point): 80 s on 16 vCPUs (Intel Xeon).", "Our DFT code, r²SCAN single point with band energies (20 atoms, 81 k-points, bands at 4 k-points): 19 s on 4 vCPUs (Intel Xeon).", "Our DFT code, r²SCAN DFPT Γ-point phonons, permittivity and Born charges with their ground state (20 atoms, 80 k-points, 6×6×6 k-mesh for the field's response in a reduced basis): 13 min on 16 vCPUs (Intel Xeon).", "pydefect, finite-size charge corrections, 16 runs: 2 to 3 s each on 4 vCPUs, summing to 39 s.", "Its runs, timed or not, include those on the perfect crystal, and the semilocal search for the defect's structures."]}}